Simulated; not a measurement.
{"formula": "Li5Si2As4", "space_group": "C2/m", "property": "plasma frequency and Fermi velocity", "method": {"name": "r²SCAN", "program": "The DFT code and BoltzTraP2 26.3.1", "known_error": "In our tests on 28 metals, its plasma frequencies missed the measured ones by 13% in the median and were mostly too high, most of all in the magnets Fe and FeSn, at 1.7 and 2.6 times the measured."}, "notes": ["BoltzTraP2 interpolated the bands from 770 irreducible k-points. The sums over the Fermi surface are at 300 K, without spin–orbit coupling. The plasma frequency is Drude's, unscreened. All electrons are taken to have one mean free path λ, which isn't calculated. Correlations that make electrons heavier are left out."], "caution": "Some of these results are doubtful; see the notes after them.", "structure": {"cell": {"a": 14.728, "b": 3.579, "c": 8.285, "beta": 110.59}, "sites": [["Li", "2a", 0, 0, 0], ["Li", "4i", 0.3016, 0, 0.8655], ["Li", "4i", 0.3162, 0, 0.4606], ["Si", "4i", 0.0163, 0, 0.6515], ["As", "4i", 0.1303, 0, 0.2974], ["As", "4i", 0.3822, 0, 0.207]], "relaxed_in": "r²SCAN", "starting_structure": "a calculated one from the Alexandria database"}, "values": {"plasma_frequency_eV": 2.91, "rms_fermi_velocity_1e5_m_per_s": 9.51, "resistivity_times_mean_free_path_1e-16_ohm_m2": 55.1, "lowest_plasma_frequency_eV": 0.15, "highest_plasma_frequency_eV": 5.02, "resistivity_times_mean_free_path_along_best_axis_1e-16_ohm_m2": 18.5, "resistivity_times_mean_free_path_along_worst_axis_1e-16_ohm_m2": null}, "ground_state": {"method": "r²SCAN", "program": "dft", "energy_above_hull_meV_per_atom": 47, "magnetic_order": "none"}, "notes_on_the_results": {"notes": ["The plasma frequency is 5.02 eV along b, 0.42 at 6° from a and 0.15 at 6° from the normal to the ab plane, with a root mean square of 2.91. On their own k-mesh, these sums have 0.067 states per eV and atom at the Fermi level.", "The resistivity times λ is 18.5 × 10⁻¹⁶ Ω m² along b, 2600 at 6° from a and 21000 at 6° from the normal to the ab plane, with a harmonic mean of 55.1. A product of over 999 isn't given as a value, since it is only rough, and the k-mesh's noise can make it far too low.", "A plasma frequency under 0.2 eV may be mostly the k-mesh's noise.", "Its free electrons move almost only along one direction. Such a metal often opens a gap by a Peierls distortion, which needs a larger cell or less symmetry than the relaxation allows."]}, "run_times": {"this_property": ["r²SCAN single point with band energies, 5 runs (11 atoms, 240 k-points): from 4 s (bands at 121 k-points) to 25 s (bands at 770 k-points) on 16 vCPUs, summing to 82 s.", "BoltzTraP2, band interpolation and Boltzmann transport, 3 runs (11 atoms, 3 bands): from 3 s (121 irreducible k-points) to 6 s (770 irreducible k-points) on 4 vCPUs (AMD EPYC), summing to 12 s.", "Together these used 23 vCPU-minutes."]}}